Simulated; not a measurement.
{"formula": "BaLaAuSeS2", "space_group": "Cmcm", "property": "electronic permittivity and Born charges", "method": {"name": "HSE06 perturbation theory, with the ions held, on the structure from r²SCAN+rVV10", "program": "dft", "known_error": "In our tests of HSE06 on 19 crystals without moments, the electronic permittivity was typically 2% from the measured one, and at worst 35% too low."}, "notes": ["The indices and the reflectance, at normal incidence, hold well below the gap and above the vibrations, and the polarisability is by Clausius and Mossotti's relation. A single permittivity is a mean over directions, and the single index and the reflectance follow from the mean electronic permittivity. The principal indices are listed lowest first, and the birefringence is their spread.", "Tensors have x along a and y in the plane of a and b, and a Born tensor is that of the atom at its site's listed position, with a row for each direction of the field.", "The structure's stability wasn't tested in HSE06.", "The values leave out spin–orbit coupling.", "The remaining notes are on the crystal's structure and ground state.", "The gap in r²SCAN+rVV10 is typically 20 to 30% too narrow, by our tests."], "caution": "Some of these results are doubtful; see the notes after them.", "structure": {"cell": {"a": 4.231, "b": 13.939, "c": 10.941}, "sites": [["Ba", "4c", 0, 0.2414, 0.25], ["La", "4a", 0, 0, 0], ["Au", "4c", 0, 0.5334, 0.25], ["Se", "4c", 0, 0.9139, 0.25], ["S", "8f", 0, 0.3636, 0.5637]], "relaxed_in": "r²SCAN+rVV10", "starting_structure": "a calculated one from the Open Quantum Materials Database"}, "values": {"electronic_permittivity": 6.15, "refractive_index": 2.48, "principal_refractive_indices": [2.367, 2.51, 2.561], "birefringence": 0.194, "reflectance_below_the_gap": 0.181, "electronic_polarisability_Å3_per_formula_unit": 24.3, "electronic_permittivity_tensor": [[6.56, 0, 0], [0, 5.6, 0], [0, 0, 6.3]], "born_charges_e": [{"site": "Ba", "mean": 2.96, "tensor": [[2.84, 0, 0], [0, 3.66, 0], [0, 0, 2.39]]}, {"site": "La", "mean": 3.82, "tensor": [[4.41, 0, 0], [0, 2.3, 0.29], [0, 0.57, 4.75]]}, {"site": "Au", "mean": 0.58, "tensor": [[0.78, 0, 0], [0, 0.63, 0], [0, 0, 0.34]]}, {"site": "Se", "mean": -2.49, "tensor": [[-2.52, 0, 0], [0, -2.15, 0], [0, 0, -2.81]]}, {"site": "S", "mean": -2.44, "tensor": [[-2.75, 0, 0], [0, -2.22, 0.25], [0, 0.37, -2.34]]}]}, "ground_state": {"method": "r²SCAN+rVV10", "program": "dft", "energy_above_hull_meV_per_atom": 44, "magnetic_order": "none"}, "notes_on_the_results": {"notes": ["Those differ slightly, which adds to the error of any difference between the runs, and can by itself fail a check.", "The field's k-mesh was a little too coarse. So HSE06's response is corrected by two thirds of the change that r²SCAN shows from that mesh to a converged one, since HSE06's electronic permittivity changed by about that share in our tests. Uncorrected, the mean electronic permittivity is 6.05."]}, "run_times": {"this_property": ["HSE06 single point (12 atoms, 20 k-points): 20 s on 16 vCPUs (Intel Xeon).", "HSE06 DFPT permittivity and Born charges with their ground state (12 atoms, 20 k-points): 12 min on 32 vCPUs (Intel Xeon).", "r²SCAN DFPT permittivity and Born charges with their ground state (12 atoms, 20 k-points): 61 s on 16 vCPUs (Intel Xeon).", "r²SCAN DFPT permittivity and Born charges with their ground state (12 atoms, 81 k-points, further k-points of its own for the field's response): 28 s on 16 vCPUs (AMD EPYC).", "Together these used 7.1 vCPU-hours."]}}